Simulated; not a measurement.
{"formula": "MgSiP2", "space_group": "I-42d", "property": "Seebeck coefficient against doping and temperature", "of": {"carriers": "holes"}, "method": {"name": "Boltzmann equation at a constant relaxation time, on HSE06's bands with spin–orbit coupling, as our own script fitted them to its levels and r²SCAN's", "program": "The DFT code and BoltzTraP2 26.3.1", "known_error": "In our only tests with gaps over 1 eV in r²SCAN, on three oxides and TiCoSb, whose gaps reach 2.2 eV, it fell short of all 14 measured coefficients, typically by a third."}, "notes": ["BoltzTraP2 interpolated the bands from 156 k-points that symmetry leaves distinct, and misses further points near the edges by about 1 meV.", "Each mass is that of one parabolic band with as many holes and the same conductivity or Seebeck coefficient.", "The values without an axis are for grains of all orientations side by side.", "While one sign of carrier conducts, the coefficient depends on how the relaxation time changes with energy, and not on its length. The second set of values has scattering in proportion to the density of states, which in doped crystals missed measurements by more, nearly always falling short, and sometimes had the wrong sign.", "Doping only moves the Fermi level in the static crystal's bands, which is crude at 10²¹ per cm³. Phonon drag and polarons are left out, and whether the crystal can be so doped or so heated isn't calculated.", "The remaining notes are on the crystal's structure and ground state.", "The gap in r²SCAN is typically 20 to 30% too narrow, by our tests."], "caution": "Some of these results are doubtful; see the notes after them.", "values": {"net_doping_per_cm3": [1e+18, 1e+19, 1e+20, 1e+21], "seebeck_coefficient_microvolt_per_K": {"300 K": [416, 236, 145, 96], "600 K": [637, 444, 277, 144], "900 K": [738, 540, 349, 176]}, "seebeck_coefficient_with_scattering_by_density_of_states_microvolt_per_K": {"300 K": [318, 135, 16, 2], "600 K": [460, 265, 97, 17], "900 K": [565, 368, 180, 48]}, "seebeck_coefficient_by_axis_microvolt_per_K": {"a": {"300 K": [434, 255, 156, 98], "600 K": [654, 459, 287, 146], "900 K": [745, 547, 354, 178]}, "c": {"300 K": [394, 214, 126, 91], "600 K": [610, 417, 258, 139], "900 K": [723, 526, 337, 172]}}, "conductivity_over_relaxation_time_1e18_per_ohm_m_s": {"300 K": [0.055, 0.52, 4.1, 32], "600 K": [0.037, 0.37, 3.4, 27], "900 K": [0.027, 0.26, 2.6, 21]}, "conductivity_over_relaxation_time_by_axis_1e18_per_ohm_m_s": {"a": {"300 K": [0.045, 0.43, 3.9, 32], "600 K": [0.035, 0.35, 3.3, 27], "900 K": [0.026, 0.26, 2.6, 22]}, "c": {"300 K": [0.077, 0.7, 4.5, 30], "600 K": [0.042, 0.41, 3.5, 25], "900 K": [0.027, 0.27, 2.5, 20]}}, "fermi_level_below_the_valence_band_top_eV": {"300 K": [-0.05, 0.01, 0.11, 0.23], "600 K": [-0.2, -0.08, 0.04, 0.2], "900 K": [-0.41, -0.23, -0.05, 0.16]}, "conductivity_mass_in_electron_masses": {"300 K": [0.51, 0.54, 0.68, 0.89], "600 K": [0.76, 0.77, 0.84, 1.1], "900 K": [1.1, 1.1, 1.1, 1.3]}, "seebeck_mass_in_electron_masses": {"300 K": [0.55, 0.61, 1.3, 3.4], "600 K": [1.5, 1.6, 2.0, 2.9], "900 K": [2.2, 2.2, 2.3, 2.6]}, "highest_power_factor_over_relaxation_time_1e10_W_per_m_K2_s": {"300 K": 29, "600 K": 55, "900 K": 67}, "doping_at_that_power_factor_per_cm3": {"300 K": 1e+21, "600 K": 1e+21, "900 K": 1e+21}, "seebeck_coefficient_at_that_power_factor_microvolt_per_K": {"300 K": 96, "600 K": 146, "900 K": 176}, "with_a_coefficient_of_at_least_100_microvolt_per_K": {"highest_power_factor_over_relaxation_time_1e10_W_per_m_K2_s": {"300 K": 29}, "doping_at_that_power_factor_per_cm3": {"300 K": 9e+20}, "seebeck_coefficient_at_that_power_factor_microvolt_per_K": {"300 K": 100}}, "gap_of_these_bands_eV": 2.0}, "structure": {"cell": {"a": 5.721, "c": 10.195}, "sites": [["Mg", "4a", 0, 0, 0], ["Si", "4b", 0, 0, 0.5], ["P", "8d", 0.2927, 0.25, 0.125]], "relaxed_in": "r²SCAN", "starting_structure": "a calculated one from the Open Quantum Materials Database"}, "ground_state": {"method": "r²SCAN", "program": "dft", "energy_above_hull_meV_per_atom": 0, "magnetic_order": "none"}, "notes_on_the_results": {"notes": ["The bands are r²SCAN's, corrected by a fit to HSE06's own levels at 56 k-points. Near the edges the fit misses a point that is left out of it by about 1 meV, on average.", "The bands have a gap of 2.00 eV, against a gap of 1.62 eV in r²SCAN with spin–orbit coupling.", "Within 0.3 eV of their top, the valence bands have maxima at Γ (one valley), at a point near k = (0.61, 0, 0) (4 valleys, 0.21 eV lower) and at Γ (one valley, 0.29 eV lower). Here k is in the reciprocal axes of the conventional cell. Valleys with a barrier of under 15 meV between them count as one.", "The highest power factor is sought among the dopings of 10¹⁷ to 10²¹ per cm³ that give the coefficient the carriers' own sign, and leave the Fermi level within 0.5 eV of the gap. At 300 and 900 K it is still rising at one of those limits. At 300 K its coefficient is under 100 μV/K in size, so the carriers' own conduction of heat would leave a poor thermoelectric."]}, "run_times": {"this_property": ["r²SCAN+SOC single point with band energies, 3 runs (8 atoms, 75 k-points): from 14 s (bands at 30 k-points) to 22 s (bands at 93 k-points) on 16 vCPUs (AMD EPYC), summing to 53 s.", "r²SCAN+SOC single point with band energies (8 atoms, 75 k-points, bands at 8 k-points): 14 s on 4 vCPUs (AMD EPYC).", "Gaussian-process model of a hybrid's correction to the bands, 3 runs: 1 to 2 s each on 4 vCPUs (AMD EPYC), summing to 4 s.", "HSE06+SOC single point with band energies, 2 runs (8 atoms, 32 k-points, light settings): 3.1 min (bands at 20 k-points) and 6.9 min (bands at 28 k-points) on 16 vCPUs (AMD EPYC).", "BoltzTraP2, band interpolation and Boltzmann transport (8 atoms, 16 bands, 156 irreducible k-points): 7 s on 4 vCPUs (AMD EPYC).", "BoltzTraP2, band interpolation and search for valleys (8 atoms, 16 bands, 156 irreducible k-points): 3 s on 4 vCPUs (AMD EPYC).", "Together these used 2.9 vCPU-hours."]}}